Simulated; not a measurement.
{"formula": "Bi3SbTe6", "space_group": "R-3m", "property": "a dopant's or impurity's charge states, levels and formation energy", "of": {"defect": "interstitial Mo"}, "series": ["Guests between the atoms in Bi3SbTe6 (R-3m)", "Mo between the atoms in different crystals"], "results": {"r²SCAN+rVV10": {"method": {"name": "r²SCAN+rVV10 supercell at one k-point, searched from several starting structures in PBEsol, corrected for its size, and set against HSE06's band edges, with the energies of the states that are stable or nearly so from a larger supercell of 120 atoms at four k-points", "program": "VASP 6.6.1 for the supercells and the alignment of the band edges, and our DFT code for the host's permittivities, gap in HSE06 and competing phases, with our own scripts for the search, the relaxations and the size correction", "known_error": "As it's run here, against 10 measured levels of interstitials (all in Si or Ge), this method was 0.08 eV off on average, or 7% of the gap (18% at worst), where guessing mid-gap is 27% off. Any that it didn't find in the gap (2) count as at its edge. That passed our mark. As it's run here, against 33 measured levels of 4d and 5d metals on a site (21 in Si or Ge), this method was 0.18 eV off on average, or 14% of the gap (35% at worst), and mostly too high, where guessing mid-gap is 26% off. Any that it didn't find in the gap (5) count as at its edge. That passed our mark. For impurities of all sorts it missed our pass mark in Ge, since it lacked over a fifth of the levels and it often mistook the change from one guest to another: 29 levels were 24% of the gap off on average, and mostly too high. The tests of the method as it's run here weren't blind: the calculation, and our rules for which values count, were refined after results on those cases had been seen, though nothing was fitted to them. Formation energies were checked only for 8 interstitial 3d metals in Si, and were 0.43 eV (16%) from measured ones on average, and mostly too low.", "formation_energies": "They are VASP's, all lowered by 0.05 eV, which is our DFT code's difference from it on single points at a charge of +3, each with its own elements. That is because VASP's PAW files here are lighter."}, "values": {"host_band_gap_in_HSE06_eV": 0.7, "stable_charges": [3, 2, 1, 0], "transition_levels": [{"charges": "+3/+2", "above_valence_band_eV": 0.43, "below_conduction_band_eV": 0.27}, {"charges": "+2/+1", "above_valence_band_eV": 0.6, "below_conduction_band_eV": 0.1}, {"charges": "+1/0", "above_valence_band_eV": 0.61, "below_conduction_band_eV": 0.08}], "formation_energy_with_fermi_level_at_valence_band_top_eV": {"+6": 2.14, "+4": 1.53, "+3": 1.15, "+2": 1.58, "+1": 2.18, "0": 2.8, "-1": 3.66, "-2": 4.63}, "formation_energy_with_fermi_level_in_mid_gap_eV": 2.2, "growth_for_these_energies": {"favours_the_defect": "most", "chemical_potentials_from_elements_at_0_K_eV": {"Mo": -0.48}, "in_equilibrium_with": ["elemental Sb", "solid Sb₂Te₃ from the Materials Project", "solid MoTe₂ from the Materials Project"]}, "unpaired_electrons": {"+3": 3, "+2": null, "+1": null, "0": null}, "capture_of_a_carrier": {"check_of_the_relaxation_energy": {"method": "r²SCAN+rVV10 in VASP, on its own structures, corrected for each cell's size", "in_the_first_supercell_at_one_k_point_eV": 0.45, "in_120_atoms_with_four_k_points_eV": 0.44}, "charge_before": 2, "captures": "hole", "zero_phonon_line_eV": 0.43, "relaxation_energy_eV": 0.45, "mean_phonon_energy_meV": 12, "huang_rhys_factor": 39.3, "classical_barrier_to_nonradiative_capture_eV": 0.0, "emission_peak_if_radiative_eV": null, "emission_width_at_300_K_eV": null}}, "bader_charges": {"method": "Bader's partition of r²SCAN+rVV10's density in our DFT code, on VASP's structures and spins, in units of e. They are usually much smaller than formal charges.", "by_the_cell's_charge": {"+3": {"guest": 0.92, "nearest_neighbours": [{"element": "Sb", "count": 2, "mean_charge": 0.61, "in_the_perfect_crystal": 0.58}, {"element": "Te", "count": 6, "mean_charge": -0.45, "in_the_perfect_crystal": -0.39}]}, "+2": {"guest": 0.79, "nearest_neighbours": [{"element": "Sb", "count": 1, "mean_charge": 0.44, "in_the_perfect_crystal": 0.58}, {"element": "Te", "count": 6, "mean_charge": -0.44, "in_the_perfect_crystal": -0.39}]}, "+1": {"guest": 0.73, "nearest_neighbours": [{"element": "Sb", "count": 1, "mean_charge": 0.39, "in_the_perfect_crystal": 0.58}, {"element": "Te", "count": 6, "mean_charge": -0.44, "in_the_perfect_crystal": -0.39}]}, "0": {"guest": 0.56, "nearest_neighbours": [{"element": "Sb", "count": 1, "mean_charge": 0.38, "in_the_perfect_crystal": 0.58}, {"element": "Te", "count": 6, "mean_charge": -0.44, "in_the_perfect_crystal": -0.39}]}}}, "second_code": {"method": "Our DFT code repeated the stable states in r²SCAN+rVV10 as single points on VASP's structures and spins, with its own PAW files and its own energies of the elements. It then searched each for a lower electronic state, with the spin free and the atoms held. The structures, the band edges, any change in a larger supercell and any hydrogen-like estimate are taken from the first calculation, so those aren't checked.", "levels_above_valence_band": {"(+3/+2)": {"VASP_eV": 0.43, "dft_eV": 0.44, "difference_as_percent_of_the_gap": 0.7}, "(+2/+1)": {"VASP_eV": 0.6, "dft_eV": 0.6, "difference_as_percent_of_the_gap": 0.3}, "(+1/0)": {"VASP_eV": 0.61, "dft_eV": 0.63, "difference_as_percent_of_the_gap": 2.6}}, "formation_energy_from_the_elements_in_mid_gap": {"VASP_eV": 1.77, "dft_eV": 1.72, "difference_as_percent": -3.0}, "search_by_charge": {"+3": "It found no state more than 0.05 eV lower.", "+2": "It found no state more than 0.05 eV lower.", "+1": "It found no state more than 0.05 eV lower.", "0": "It found no state more than 0.05 eV lower."}}}, "HSE06": {"method": {"name": "HSE06 supercell at one k-point, with the atoms relaxed from where r²SCAN+rVV10 left them after a search in PBEsol, and also from where the other hybrid did, and corrected for its size, with r²SCAN+rVV10's changes of energy in a larger supercell of 120 atoms at four k-points", "program": "Our DFT code, after the semilocal runs in VASP 6.6.1, with our own scripts for the search, the relaxations and the size correction", "known_error": "As it's run here, against 9 measured levels of interstitials (all in Si or Ge), this method was 0.13 eV off on average, or 12% of the gap (28% at worst), where guessing mid-gap is 26% off. Any that it didn't find in the gap (2) count as at its edge. That missed our pass mark, since it lacked over a fifth of the levels. It gave no value for 1 more. As it's run here, against 33 measured levels of 4d and 5d metals on a site (21 in Si or Ge), this method was 0.12 eV off on average, or 10% of the gap (32% at worst), and mostly too high, where guessing mid-gap is 26% off. Any that it didn't find in the gap (6) count as at its edge. That passed our mark. For impurities of all sorts it missed our pass mark in Ge, since it lacked over a fifth of the levels and it often mistook the change from one guest to another: 30 levels were 24% of the gap off on average, and mostly too high. The tests of the method as it's run here weren't blind: the calculation, and our rules for which values count, were refined after results on those cases had been seen, though nothing was fitted to them."}, "values": {"host_band_gap_eV": 0.72, "stable_charges": [3, 2, 1, 0], "transition_levels": [{"charges": "+3/+2", "above_valence_band_eV": 0.53, "below_conduction_band_eV": 0.19}, {"charges": "+2/+1", "above_valence_band_eV": 0.65, "below_conduction_band_eV": 0.07}, {"charges": "+1/0", "above_valence_band_eV": 0.72, "below_conduction_band_eV": 0.0}], "capture_of_a_carrier": {"check_of_the_relaxation_energy": {"method": "r²SCAN+rVV10 in VASP, on its own structures, corrected for each cell's size", "in_the_first_supercell_at_one_k_point_eV": 0.45, "in_120_atoms_with_four_k_points_eV": 0.44}, "charge_before": 2, "captures": "hole", "zero_phonon_line_eV": 0.53, "relaxation_energy_eV": 0.59, "mean_phonon_energy_meV": 12, "huang_rhys_factor": 50.1, "classical_barrier_to_nonradiative_capture_eV": 0.0, "emission_peak_if_radiative_eV": null, "emission_width_at_300_K_eV": null}}}, "DD-RSH-CAM": {"method": {"name": "DD-RSH-CAM supercell at one k-point, with the atoms relaxed from where r²SCAN+rVV10 left them after a search in PBEsol, and corrected for its size, with r²SCAN+rVV10's changes of energy in a larger supercell of 120 atoms at four k-points", "program": "Our DFT code, after the semilocal runs in VASP 6.6.1, with our own scripts for the search, the relaxations and the size correction", "known_error": "As it's run here, against 9 measured levels of interstitials (all in Si or Ge), this method was 0.23 eV off on average, or 20% of the gap (54% at worst), and mostly too high, where guessing mid-gap is 26% off. Any that it didn't find in the gap (2) count as at its edge. That missed our pass mark, since it lacked over a fifth of the levels. It gave no value for 1 more. As it's run here, against 31 measured levels of 4d and 5d metals on a site (21 in Si or Ge), this method was 0.17 eV off on average, or 13% of the gap (32% at worst), and mostly too high, where guessing mid-gap is 25% off. Any that it didn't find in the gap (6) count as at its edge. That passed our mark. It gave no value for 2 more. For impurities of all sorts it missed our pass mark in Ge, since it lacked over a fifth of the levels and it often mistook the change from one guest to another: 30 levels were 23% of the gap off on average, and mostly too high. The tests of the method as it's run here weren't blind: the calculation, and our rules for which values count, were refined after results on those cases had been seen, though nothing was fitted to them."}, "values": {"host_band_gap_eV": 0.56, "stable_charges": [3, 2, 0], "further_charges_may_be_stable": true, "transition_levels": [{"charges": "+3/+2", "above_valence_band_eV": 0.4, "below_conduction_band_eV": 0.17}, {"charges": "+2/0", "above_valence_band_eV": 0.54, "below_conduction_band_eV": 0.02}], "capture_of_a_carrier": {"charge_before": 2, "captures": "hole", "zero_phonon_line_eV": 0.4, "relaxation_energy_eV": 0.11, "mean_phonon_energy_meV": null, "huang_rhys_factor": null, "classical_barrier_to_nonradiative_capture_eV": null, "emission_peak_if_radiative_eV": 0.29, "emission_width_at_300_K_eV": 0.18}}}}, "formation_energy_from_the_elements_in_mid_gap": {"about": "The guest comes from its element at 0 K, and any atom that it replaces returns to its own, so no compound limits their chemical potentials. The Fermi level is in the middle of HSE06's gap, and each method has its own lowest charge there. The elements have r²SCAN's structures and magnetic orders in each method, but for weak moments and moves worth under 0.05 eV, and any change that r²SCAN found in a larger supercell is added in each. Unless it's noted otherwise, the r²SCAN and rev-vdW-DF2 values are VASP's, shifted by our DFT code's difference from it on single points in r²SCAN. The HSE06 value comes from the same code and supercells as its levels, with no dispersion forces. The rev-vdW-DF2 value comes from single points in VASP on r²SCAN's structures and spins, at each charge within 0.5 eV of the lowest in r²SCAN. HSE06's and rev-vdW-DF2's formation energies haven't been checked against measurements. The charge in mid-gap is +3 in r²SCAN+rVV10, +3 in HSE06, +2 in rev-vdW-DF2. HSE06's value rests on elemental Mo, and a hybrid is poorly suited to a metal with partly filled d bands.", "r²SCAN+rVV10": {"program": "VASP, shifted towards our DFT code", "charge": 3, "energy_eV": 1.72}, "HSE06": {"program": "our DFT code", "charge": 3, "energy_eV": 1.45, "by_charge_with_fermi_level_at_valence_band_top_eV": {"+3": 0.37, "+2": 0.9, "+1": 1.54, "0": 2.26}}, "rev-vdW-DF2": {"program": "VASP, shifted towards our DFT code", "charge": 2, "energy_eV": 2.12}, "agreement": {"on_the_sign": "they agree", "spread_eV": 0.67, "spread_as_percent_of_the_mean_size": 38}}, "explaining_quantities": {"about": "These are for the first supercell, and the charges that came out stable, except those whose energy is only an estimate. Each functional relaxes from the last one's structure, and stops once it's predicted to gain under 8 meV more (16 in r²SCAN, after its first step), so distances may be a few hundredths of an Å off its own minimum, or still the last one's. One k-point can split bonds that should be equal, by as much as 6% for a soft centre in a narrow gap, and so a splitting of that size doesn't show a real distortion. A guest's move off its site may be false too. Orbitals are Kohn–Sham ones at the supercell's one k-point, which misses the band edges, and count from that functional's own valence-band top with no correction for the cell's charge, so they aren't transition levels. The nearest atoms needn't all be bonded.", "host_band_edges_on_r²SCAN+rVV10's_structure_with_the_mean_potentials_aligned": {"r²SCAN+rVV10": {"valence_band_top_eV": 0.0, "conduction_band_bottom_eV": 0.53}, "HSE06": {"valence_band_top_eV": -0.16, "conduction_band_bottom_eV": 0.54}}, "host_static_permittivity_in_r²SCAN_principal_values": [25.4, 127.7, 127.7], "r²SCAN+rVV10": {"moments_and_shares": "within VASP's atomic spheres", "by_charge": {"+3": {"nearest_atoms_Å": {"Te": [2.84, 2.84, 2.85, 2.85, 2.85, 2.86], "Sb": [3.37, 3.42]}, "largest_move_of_a_host_atom_Å": 0.22, "the_cell's_moment_μB": 3, "moment_on_the_guest_μB": 2.42, "highest_filled_orbital": {"eV": -0.38, "percent_on_the_guest": 8}, "lowest_empty_orbital": {"eV": 0.44, "percent_on_the_guest": 30}}, "+2": {"is_settled": false, "nearest_atoms_Å": {"Sb": [2.77], "Te": [2.85, 2.85, 2.85, 2.9, 2.9, 2.92]}, "largest_move_of_a_host_atom_Å": 0.24, "the_cell's_moment_μB": 2, "moment_on_the_guest_μB": 1.7, "highest_filled_orbital": {"eV": -0.13, "percent_on_the_guest": 37}, "lowest_empty_orbital": {"eV": 0.52, "percent_on_the_guest": 32}}, "+1": {"is_settled": false, "nearest_atoms_Å": {"Sb": [2.77], "Te": [2.85, 2.85, 2.87, 2.9, 2.92, 2.92]}, "largest_move_of_a_host_atom_Å": 0.23, "the_cell's_moment_μB": 3, "moment_on_the_guest_μB": 2.1, "highest_filled_orbital": {"eV": 0.38, "percent_on_the_guest": 34}, "lowest_empty_orbital": {"eV": 0.67, "percent_on_the_guest": 34}}, "0": {"is_settled": false, "nearest_atoms_Å": {"Sb": [2.68], "Te": [2.83, 2.83, 2.84, 2.86, 2.86, 2.87]}, "largest_move_of_a_host_atom_Å": 0.26, "the_cell's_moment_μB": 0, "highest_filled_orbital": {"eV": 0.29, "percent_on_the_guest": 56}, "lowest_empty_orbital": {"eV": 0.78, "percent_on_the_guest": 26}}}}, "HSE06": {"moments_and_shares": "Hirshfeld's and Voronoi's, in our DFT code", "by_charge": {"+3": {"nearest_atoms_Å": {"Te": [2.82, 2.82, 2.82, 2.82, 2.83, 2.83], "Sb": [3.39, 3.42]}, "largest_move_of_a_host_atom_Å": 0.22, "the_cell's_moment_μB": 3, "moment_on_the_guest_μB": 2.44, "highest_filled_orbital": {"eV": -0.33, "percent_on_the_guest": 2}, "lowest_empty_orbital": {"eV": 0.76, "percent_on_the_guest": 18}}, "+2": {"nearest_atoms_Å": {"Sb": [2.75], "Te": [2.83, 2.83, 2.84, 2.87, 2.87, 2.89]}, "largest_move_of_a_host_atom_Å": 0.27, "the_cell's_moment_μB": 2, "moment_on_the_guest_μB": 1.73, "highest_filled_orbital": {"eV": -0.15, "percent_on_the_guest": 22}, "lowest_empty_orbital": {"eV": 0.84, "percent_on_the_guest": 20}}, "+1": {"nearest_atoms_Å": {"Sb": [2.74], "Te": [2.85, 2.85, 2.85, 2.88, 2.91, 2.91]}, "largest_move_of_a_host_atom_Å": 0.28, "the_cell's_moment_μB": 3, "moment_on_the_guest_μB": 2.14, "highest_filled_orbital": {"eV": 0.45, "percent_on_the_guest": 23}, "lowest_empty_orbital": {"eV": 0.98, "percent_on_the_guest": 21}}, "0": {"nearest_atoms_Å": {"Sb": [2.62], "Te": [2.83, 2.83, 2.84, 2.85, 2.85, 2.86]}, "largest_move_of_a_host_atom_Å": 0.33, "the_cell's_moment_μB": 0, "highest_filled_orbital": {"eV": 0.27, "percent_on_the_guest": 42}, "lowest_empty_orbital": {"eV": 1.14, "percent_on_the_guest": 14}}}}, "DD-RSH-CAM": {"moments_and_shares": "Hirshfeld's and Voronoi's, in our DFT code", "by_charge": {"+3": {"nearest_atoms_Å": {"Te": [2.83, 2.83, 2.83, 2.83, 2.84, 2.84], "Sb": [3.39, 3.42]}, "largest_move_of_a_host_atom_Å": 0.22, "the_cell's_moment_μB": 3, "moment_on_the_guest_μB": 2.51, "highest_filled_orbital": {"eV": -0.4, "percent_on_the_guest": 2}, "lowest_empty_orbital": {"eV": 0.58, "percent_on_the_guest": 18}}, "+2": {"nearest_atoms_Å": {"Te": [2.84, 2.85, 2.85, 2.85, 2.87, 2.87], "Sb": [3.32, 3.4]}, "largest_move_of_a_host_atom_Å": 0.19, "the_cell's_moment_μB": 4, "moment_on_the_guest_μB": 2.86, "highest_filled_orbital": {"eV": 0.24, "percent_on_the_guest": 21}, "lowest_empty_orbital": {"eV": 0.75, "percent_on_the_guest": 20}}, "0": {"nearest_atoms_Å": {"Sb": [2.76], "Te": [2.87, 2.87, 2.87, 2.91, 2.91, 2.92]}, "largest_move_of_a_host_atom_Å": 0.26, "the_cell's_moment_μB": 4, "moment_on_the_guest_μB": 2.64, "highest_filled_orbital": {"eV": 0.47, "percent_on_the_guest": 23}, "lowest_empty_orbital": {"eV": 0.92, "percent_on_the_guest": 11}}}}}, "structure": {"host": {"relaxed_in": "r²SCAN+rVV10", "relaxed_by": "our DFT code", "cell": {"a": 8.738, "c": 31.27}, "sites": [["Bi", "18h", 0.1658, 0.8342, 0.7317], ["Sb", "6c", 0, 0, 0.3973], ["Te", "3a", 0, 0, 0], ["Te", "6c", 0, 0, 0.2124], ["Te", "9e", 0.5, 0, 0], ["Te", "18h", 0.162, 0.838, 0.5479]], "starting_structure": "an ordered model of a disordered alloy, made by putting other elements into a structure from the Materials Project or the Crystallography Open Database and relaxing it with the learned potential PET-OMat"}, "defect_in_r²SCAN+rVV10": {"supercell_vectors_Å": [[-4.369, -2.523, -10.423], [8.738, 5.045, -10.423], [0.0, -15.135, 0.0]], "the_16_nearest_atoms_from_the_guest_by_charge_Å": {"+3": [["Te", -0.02, -2.41, -1.5], ["Te", -2.1, 1.19, -1.5], ["Te", 0.02, 2.4, 1.53], ["Te", 2.09, -1.18, 1.53], ["Te", 2.1, 1.21, -1.51], ["Te", -2.08, -1.21, 1.54], ["Sb", -0.02, -0.01, -3.37], ["Sb", 0.02, 0.01, 3.42], ["Te", 0.01, 5.07, -1.41], ["Te", -4.39, 2.53, 1.42], ["Te", 4.4, -2.53, -1.41], ["Te", -4.41, -2.55, -1.35], ["Te", 0.0, -5.08, 1.42], ["Te", 4.42, 2.55, 1.37], ["Bi", -2.13, 3.84, -3.19], ["Bi", 2.26, -3.76, -3.19]], "+2, not settled": [["Sb", -0.07, -0.04, -2.77], ["Te", -2.26, 1.29, -1.15], ["Te", -0.01, -2.61, -1.15], ["Te", 2.25, 1.3, -1.17], ["Te", 2.05, -1.16, 1.69], ["Te", 0.02, 2.36, 1.69], ["Te", -2.1, -1.21, 1.63], ["Sb", 0.07, 0.04, 3.62], ["Te", 0.0, 5.05, -1.22], ["Te", 4.38, -2.52, -1.22], ["Te", -4.41, -2.55, -1.16], ["Bi", -2.14, 3.82, -3.02], ["Bi", 2.24, -3.77, -3.02], ["Bi", 2.17, 3.86, -2.98], ["Bi", 4.42, -0.05, -2.98], ["Te", -0.01, -5.11, 1.61]], "+1, not settled": [["Sb", -0.05, -0.03, -2.77], ["Te", 0.03, -2.6, -1.17], ["Te", -2.24, 1.32, -1.17], ["Te", 2.26, 1.31, -1.19], ["Te", -2.09, -1.21, 1.61], ["Te", 2.1, -1.18, 1.65], ["Te", 0.03, 2.41, 1.65], ["Sb", 0.09, 0.05, 3.56], ["Te", -4.37, -2.53, -1.18], ["Te", 4.41, -2.52, -1.22], ["Te", 0.03, 5.08, -1.22], ["Bi", -2.24, -3.8, -2.98], ["Bi", -4.41, -0.05, -2.98], ["Te", -4.39, 2.57, 1.61], ["Te", 0.03, -5.09, 1.61], ["Bi", 2.17, 3.86, -3.01]], "0, not settled": [["Sb", -0.02, -0.02, -2.68], ["Te", -2.24, 1.32, -1.11], ["Te", 0.02, -2.6, -1.11], ["Te", 2.27, 1.31, -1.08], ["Te", 0.06, 2.3, 1.7], ["Te", 2.02, -1.1, 1.7], ["Te", -2.03, -1.17, 1.66], ["Sb", 0.09, 0.05, 3.65], ["Te", -4.35, -2.52, -1.12], ["Te", 4.39, -2.5, -1.16], ["Te", 0.03, 5.05, -1.16], ["Bi", 2.2, 3.81, -2.91], ["Bi", -4.4, -0.03, -2.92], ["Bi", 4.4, 0.0, -2.91], ["Bi", -2.23, -3.79, -2.92], ["Bi", -2.13, 3.84, -2.94]]}}}, "notes": {"on all the methods": ["Charges from +6 to −4 were calculated, in a supercell of 60 atoms whose images lie 11.6 Å apart. There, at one mean-value k-point, away from Γ, VASP relaxed 276 defect structures with PBEsol, and then, with r²SCAN+rVV10, the best at each charge that the defect held. A relaxation stops, often at its first step in the second functional, once it is predicted to gain under 4 meV more in the first or 8 meV in the second (16 after its first step), and that gain is counted. One that runs out of steps may have up to 50 meV left. The size correction (after Kumagai and Oba) uses a static permittivity of 25 to 128 by axis. Of the structures in PBEsol, 168 began from random places, at charges of +4, +3, +2, +1, 0, −1 and −2, and one of these came to no usable end. An earlier best structure at each such charge was also relaxed further in PBEsol, towards a tolerance of 0.2 meV. Where PBEsol left other forms near the best there, the lowest few were relaxed in r²SCAN+rVV10 too. Last, 18 in PBEsol began from the best structure of a nearby charge. That stage found no clearly lower state that is counted. Since the first supercell's size can decide between close structures, one more of them, at a charge of +3, was relaxed in r²SCAN+rVV10 in a larger one too. No clearly lower state came of that.", "Only its likeliest places and some random ones were calculated, so a lower one may have been missed.", "A guest that takes a host atom's site, and leaves that atom between the others, can count as this defect too, but the search often misses such forms. The values aren't compared with those of the two as separate defects, which may cost less.", "Only the nearest neighbours are listed, so longer bonds may be left out.", "Every value leaves out spin–orbit coupling, which in r²SCAN+rVV10 narrows the host's gap by 0.46 eV (84%).", "The host was relaxed with its symmetry kept. On a coarser k-mesh that both codes took, VASP's gap with the supercell's PAW files differs from our DFT code's in HSE06 by −0.063 eV (−9.0%), and in DD-RSH-CAM by −0.051 eV (−9.0%). The conduction-band bottom is set by our DFT code's gap, so depths below it from VASP's cells would change by as much against VASP's own.", "DD-RSH-CAM's share of exact exchange comes from the electronic permittivity in r²SCAN, and wasn't made self-consistent. Fitted to the screening in the random-phase approximation on r²SCAN's bands, its inverse range is 1.16 Å⁻¹.", "Spin–orbit coupling closes the host's gap in r²SCAN, or nearly does, and may invert its bands, so that gap's change may understate how far the edges move.", "The search can still miss a lower structure. In 91 settled defects of a random sample, twelve further random starting structures at each charge that they held lowered the least energy at some Fermi level by over 0.1 eV in 11, in r²SCAN's first supercell. The median of those falls was 0.4 eV (17% of the gap), and the largest 1.9 eV. Counting unstable charges too, 27 of 424 states fell by over 0.1 eV. This record's search had one more round than was tested there, and how often that still misses a structure wasn't measured.", "To scale any error here, 0.1 eV is 14% of this crystal's gap in HSE06. The tests and other runs of ours that the methods' notes cite mostly used earlier builds of the programs."], "on r²SCAN+rVV10": ["Aligned by the mean electrostatic potential, HSE06's valence-band top lies 0.16 eV below r²SCAN+rVV10's, and its conduction-band bottom level with r²SCAN+rVV10's, whose gap is 0.53 eV with the supercell's settings. Unless it is said below, a deep level stays put while those edges move, so its depth changes by that edge's shift.", "With r²SCAN+rVV10, VASP also relaxed the states that are stable or nearly so in a larger supercell, of 120 atoms whose images lie 16.9 Å apart, and corrected them likewise. That changed their energies by −0.02 eV at +3, +0.02 eV at +2, +0.06 eV at +1, −0.03 eV at 0 and −0.04 eV at −1. In that cell they and the perfect crystal were last relaxed with four k-points in place of one, which by itself changed their energies by up to 0.11 eV, except that a state with a trapped or a widely spread carrier kept one, and takes that change from a state without it. The results include those changes, while the structures and the relaxation that follows a capture are the first cell's. Any other charge takes the change of the nearest one that was repeated. Counting from the valence-band top, the first cell alone gave (+3/+2) at 0.39 eV; (+2/+1) at 0.56 eV; (+1/0) not settled.", "No negative state was found to be stable in the gap (though the crossing (0/−1) lies only 0.16 eV inside the conduction band).", "At a charge of +3, with three unpaired electrons and 91% of the atoms' spin on one Mo, it has 6 Te at 2.85 Å and 2 Sb at 3.37 to 3.42 Å. At a charge of +2, with two unpaired electrons and 86% of the atoms' spin on one Mo, it has 1 Sb at 2.77 Å and 6 Te at 2.85 to 2.92 Å. At a charge of +1, with three unpaired electrons and 74% of the atoms' spin on one Mo, it has 1 Sb at 2.77 Å and 6 Te at 2.85 to 2.92 Å. At a charge of 0, it has 1 Sb at 2.68 Å and 6 Te at 2.83 to 2.87 Å.", "At a charge of −4 it or the atoms near it can rearrange, but the best such structure that was found misses being stable by 0.66 eV where it comes nearest: it has 6 Te at 2.74 to 2.94 Å and 2 Sb at 2.76 to 3.33 Å, and one Sb atom has moved 1.1 Å off its site.", "These energies put the crystal 1 meV per atom above its competing phases of other formulas, which is within the functional's error, so it is taken as level with them, which narrows the chemical potentials' range or fixes them. From its element at 0 K, whatever else that would form, it costs 0.48 eV less.", "At a charge of +2 the defect can capture a hole from the valence-band top, which frees 0.43 eV. The atoms then move, by 7.7 amu^½ Å in mass-weighted distance, and give 0.45 eV to phonons, which is more than that, so it gives off no light. Of that relaxation, 0.10 eV is the correction for the cell's size, mostly for the ions' polarisation beyond it. The motion and its forces are only those within the cell. By the forces that set off that motion, the phonons' mean energy is 12 meV, and so the Huang–Rhys factor is 39. The two states' parabolas cross 0.00 eV up, which is the classical barrier to capture without light. Any error in HSE06's gap passes into these energies. Stiff modes rule the phonons' mean energy, so the Huang–Rhys factor is a lower bound. This isn't the light of a transition within Mo's own d or f shells, which wasn't calculated. In our tests of an earlier version of this method in GaN, emission peaks were 0.15 to 0.9 eV too low, or 4 to 26% of its gap.", "Where Mo has a partly filled d or f shell, its levels are less sure, since r²SCAN misplaces such a shell. The spin isn't settled, since in the first supercell, with four unpaired electrons the charge of +2 lies only about 0.10 eV higher than with two; and with one unpaired electron the charge of +1 lies only about 0.01 eV higher than with three; and with two unpaired electrons the charge of 0 lies only about 0.03 eV higher than with none.", "At a charge of +5, +4, −1, −2 and −3, where it isn't stable, the last carriers may be the band's own, which only so small a cell holds near the defect. The charges +2 and +1 are stable by 0.08 eV at most, which is within this method's error, so they may not all be stable.", "The chemical potentials rest on energies at 0 K in r²SCAN+rVV10, by our DFT code, of the elements, the host and any competing phases, each relaxed within its symmetry and searched for lower magnetic states in small cells. Those phases were picked from lists of known and predicted crystals by earlier calculations and learned potentials' estimates, so one may have been missed. Unmeasured cells that seem to be only the host with a little of the guest weren't counted."], "on HSE06": ["Our DFT code then relaxed the perfect cell and 20 of the defect's structures in HSE06, on the same lattice but without dispersion forces. The perfect cell's atoms moved by up to 0.04 Å, which gained 0.05 eV, and the defect's structures were given the same moves beforehand. The valence-band top and the gap of 0.72 eV are HSE06's by our DFT code for the crystal's own cell, whose atoms were relaxed likewise, but on a k-mesh and with its symmetry kept. That widened the gap by 0.02 eV.", "At each structure's end our DFT code searched for a lower electronic state, with the net spin free. The atoms were held in that search, so it can miss a state that is lower only once they have moved. For the states that count it found none more than 0.03 eV lower.", "At a charge of +2 the defect was also relaxed from the structure and spin that it has in DD-RSH-CAM, which gave no clearly lower state that it holds tightly. At a charge of 0 the defect was also relaxed from the structure and spin that it has in DD-RSH-CAM, which gave no clearly lower state that it holds tightly.", "With r²SCAN+rVV10, VASP also relaxed the states that are stable or nearly so in a larger supercell, of 120 atoms whose images lie 16.9 Å apart, and corrected them likewise. That changed their energies by −0.02 eV at +3, +0.02 eV at +2, +0.06 eV at +1, −0.03 eV at 0 and −0.04 eV at −1. In that cell they and the perfect crystal were last relaxed with four k-points in place of one, which by itself changed their energies by up to 0.11 eV, except that a state with a trapped or a widely spread carrier kept one, and takes that change from a state without it. HSE06 wasn't run in that cell, and its energies at those charges are given the same changes. Any other charge takes the change of the nearest one that was repeated.", "As the Fermi level rises through the gap, the defect's charge goes from +3 to +2, then +1, then 0. (+3/+2) lies 0.53 eV above the valence-band top and 0.19 eV below the conduction-band bottom. (+2/+1) lies 0.65 eV above the valence-band top and 0.07 eV below the conduction-band bottom. (+1/0) lies 0.72 eV above the valence-band top and 0.00 eV below the conduction-band bottom. No negative state was found to be stable in the gap (though the crossing (0/−1) lies only 0.25 eV inside the conduction band).", "Counting from the valence-band top, the study from r²SCAN+rVV10's energies, in HSE06's gap of 0.70 eV on r²SCAN's structure, has (+3/+2) at 0.43 eV; (+2/+1) at 0.60 eV; (+1/0) at 0.61 eV.", "At a charge of +3, with three unpaired electrons and 81% of the atoms' spin on one Mo, it has 6 Te at 2.83 Å and 2 Sb at 3.39 to 3.42 Å. At a charge of +2, with two unpaired electrons and 85% of the atoms' spin on one Mo, it has 1 Sb at 2.75 Å and 6 Te at 2.83 to 2.89 Å. At a charge of +1, with three unpaired electrons and 71% of the atoms' spin on one Mo, it has 1 Sb at 2.74 Å and 6 Te at 2.85 to 2.91 Å. At a charge of 0, it has 1 Sb at 2.62 Å and 6 Te at 2.83 to 2.86 Å.", "At a charge of −4 it can rearrange, but the best such structure that was found misses being stable by 0.56 eV where it comes nearest: it has 6 Te at 2.76 to 2.98 Å and 2 Sb at 2.87 to 3.09 Å, and one Sb atom has moved 0.9 Å off its site.", "The defect's own relaxation in HSE06 gained 0.12 eV at +6, 0.06 eV at +5, 0.02 eV at +4, 0.02 eV at +3, 0.03 eV at +2, 0.02 eV at +1, 0.04 eV at 0, 0.04 eV at −1, 0.05 eV at −2, 0.03 eV at −3 and 0.19 eV at −4.", "At a charge of +2 the defect can capture a hole from the valence-band top, which frees 0.53 eV. The atoms then move, by 8.5 amu^½ Å in mass-weighted distance, and give 0.59 eV to phonons, which is more than that, so it gives off no light. Of that relaxation, 0.12 eV is the correction for the cell's size, mostly for the ions' polarisation beyond it. The motion and its forces are only those within the cell. By the forces that set off that motion, the phonons' mean energy is 12 meV, and so the Huang–Rhys factor is 50. The two states' parabolas cross 0.00 eV up, which is the classical barrier to capture without light. Any error in HSE06's gap passes into these energies. Stiff modes rule the phonons' mean energy, so the Huang–Rhys factor is a lower bound. This isn't the light of a transition within Mo's own d or f shells, which wasn't calculated. This hybrid's light, as it's calculated here, wasn't checked against measurement.", "Where Mo has a partly filled d or f shell, its levels are less sure, since its starting structures and spins come from semilocal functionals, and a hybrid too can misplace such a shell.", "The charges +2 and +1 are stable by 0.06 eV at most, which is within this method's error, so they may not all be stable."], "on DD-RSH-CAM": ["Our DFT code then relaxed the perfect cell and 18 of the defect's structures in DD-RSH-CAM, on the same lattice but without dispersion forces. The perfect cell's atoms moved by up to 0.02 Å, which gained 0.01 eV, and the defect's structures were given the same moves beforehand. The valence-band top and the gap of 0.56 eV are DD-RSH-CAM's by our DFT code for the crystal's own cell, whose atoms were relaxed likewise, but on a k-mesh and with its symmetry kept. That hardly changed the gap. DD-RSH-CAM's share of exact exchange falls from 100% at short range to 4% at long range, which is the inverse of the crystal's electronic permittivity, and is half way between at 0.4 Å.", "At each structure's end our DFT code searched for a lower electronic state, with the net spin free. The atoms were held in that search, so it can miss a state that is lower only once they have moved. At a charge of −4 the state that counts is that search's, with opposed moments and no net spin, and lies 0.05 eV below the state with no net spin from which the search began, which is part of its gain on relaxing.", "With r²SCAN+rVV10, VASP also relaxed the states that are stable or nearly so in a larger supercell, of 120 atoms whose images lie 16.9 Å apart, and corrected them likewise. That changed their energies by −0.02 eV at +3, +0.02 eV at +2, +0.06 eV at +1, −0.03 eV at 0 and −0.04 eV at −1. In that cell they and the perfect crystal were last relaxed with four k-points in place of one, which by itself changed their energies by up to 0.11 eV, except that a state with a trapped or a widely spread carrier kept one, and takes that change from a state without it. DD-RSH-CAM wasn't run in that cell, and its energies at those charges are given the same changes. Any other charge takes the change of the nearest one that was repeated.", "As the Fermi level rises through the gap, the defect's charge goes from +3 to +2, then 0. (+3/+2) lies 0.40 eV above the valence-band top and 0.17 eV below the conduction-band bottom. (+2/0) lies 0.54 eV above the valence-band top and 0.02 eV below the conduction-band bottom. It takes more than one electron at once, but there the charge +1 lies 0.00 eV higher, so near that a negative U isn't shown. No negative state was found to be stable in the gap (though the crossing (0/−1) lies only 0.25 eV inside the conduction band).", "Counting from the valence-band top, the study from r²SCAN+rVV10's energies, in HSE06's gap of 0.7 eV, has (+3/+2) at 0.43 eV; (+2/+1) at 0.60 eV; (+1/0) at 0.61 eV. That puts (+3/+2) 0.27 eV, (+2/+1) 0.10 eV and (+1/0) 0.08 eV below HSE06's conduction-band bottom.", "At a charge of +3, with three unpaired electrons and 83% of the atoms' spin on one Mo, it has 6 Te at 2.83 Å and 2 Sb at 3.39 to 3.42 Å. At a charge of +2, with four unpaired electrons and 71% of the atoms' spin on one Mo, it has 6 Te at 2.84 to 2.87 Å and 2 Sb at 3.32 to 3.40 Å. At a charge of 0, with four unpaired electrons and 66% of the atoms' spin on one Mo, it has 1 Sb at 2.76 Å and 6 Te at 2.87 to 2.92 Å.", "At a charge of −4 it can rearrange, but the best such structure that was found misses being stable by 0.75 eV where it comes nearest: it has 6 Te at 2.74 to 2.96 Å and 2 Sb at 2.83 to 3.25 Å, and one Sb atom has moved 1.0 Å off its site.", "In DD-RSH-CAM some of the charge is in a band at a charge of +5, so that state is left out.", "The defect's own relaxation in DD-RSH-CAM gained 0.05 eV at +6, 0.01 eV at +4, 0.01 eV at +3, 0.01 eV at +2, 0.01 eV at +1, 0.02 eV at 0, 0.02 eV at −1, 0.03 eV at −2, 0.02 eV at −3 and 0.13 eV at −4.", "At a charge of +2 the defect can capture a hole from the valence-band top, which frees 0.40 eV. The atoms then move, by 3.0 amu^½ Å in mass-weighted distance, and give 0.11 eV to phonons, so the emission peaks at 0.29 eV. Of that relaxation, 0.05 eV is the correction for the cell's size, mostly for the ions' polarisation beyond it. The motion and its forces are only those within the cell. They relax too little within the cell for the phonons' energy to be told from noise, but by a classical estimate the band is 0.18 eV wide at half its height at 300 K. As it came, that energy is 12 meV, for a Huang–Rhys factor of 9.4, which is only for information. The two states' parabolas cross 0.19 eV up, which is the classical barrier to capture without light. Any error in DD-RSH-CAM's gap passes into these energies. This isn't the light of a transition within Mo's own d or f shells, which wasn't calculated. With so little relaxation the barrier can't be told from noise either. This hybrid's light, as it's calculated here, wasn't checked against measurement. This capture's relaxation rests on one k-point in the first supercell, and has no usable check on more. ", "Where Mo has a partly filled d or f shell, its levels are less sure, since its starting structures and spins come from semilocal functionals, and a hybrid too can misplace such a shell."]}, "run_times": ["HSE06 single point, with a search for lower states, in our DFT code (60 atoms): 19 s on one H200.", "HSE06 relaxation, with a search for lower states, in our DFT code (60 atoms): 14 s on one H100.", "HSE06 band edges of the host in our DFT code (20 atoms): 23 s on 16 vCPUs (AMD EPYC).", "HSE06 relaxation of the host's own cell in our DFT code (20 atoms): 63 s on 8 vCPUs (AMD EPYC).", "HSE06 band edges of the host in our DFT code (20 atoms): 155 s on 8 vCPUs (Intel Xeon).", "HSE06 relaxation, with a search for lower states, in our DFT code, 20 runs (61 atoms): 601 to 6,951 s each on 8 vCPUs (AMD EPYC, Intel Xeon).", "DD-RSH-CAM single point, with a search for lower states, in our DFT code, 2 runs (60 to 61 atoms): 322 to 1,326 s each on 8 vCPUs (AMD EPYC, Intel Xeon).", "DD-RSH-CAM relaxation, with a search for lower states, in our DFT code, 19 runs (60 to 61 atoms): 309 to 3,968 s each on 8 vCPUs (AMD EPYC, Intel Xeon).", "DD-RSH-CAM band edges of the host in our DFT code (20 atoms): 44 s on 16 vCPUs (AMD EPYC).", "DD-RSH-CAM relaxation of the host's own cell in our DFT code (20 atoms): 223 s on 8 vCPUs (Intel Xeon).", "DD-RSH-CAM band edges of the host in our DFT code (20 atoms): 134 s on 8 vCPUs (Intel Xeon).", "HSE06 single point, with a search for lower states, in our DFT code (61 atoms): 399 s on 8 vCPUs (AMD EPYC).", "HSE06 single point of a reference in our DFT code (1 atoms): 11 s on 8 vCPUs (AMD EPYC).", "r²SCAN+rVV10 single point, with a search for lower states, in our DFT code, 5 runs (60 to 61 atoms): 95 to 678 s each on 8 vCPUs (AMD EPYC, Intel Xeon).", "r²SCAN+rVV10 single point of a reference in our DFT code (1 atoms): 4 s on 8 vCPUs (AMD EPYC)."]}